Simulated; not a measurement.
{"formula": "Ag6TcCl12", "space_group": "R-3", "property": "one free layer's structure and bands, and the energy to peel it off the crystal", "method": {"name": "r²SCAN+rVV10, with HSE06 for the gap that is marked so", "program": "dft", "known_error": "Layers with moments or a Hubbard U are all but untested against measurement, and in our tests of r²SCAN+rVV10 on others its exfoliation energies lay within the wide scatter of measurements for three crystals and 35% under the one measurement for a fourth, the gaps of 11 monolayers were on average a fifth narrower than tunnelling spectra give on a substrate (which itself narrows them), and the ionisation energies of three dichalcogenides were within 0.15 eV of the usual values on a substrate, so that with the narrow gaps their affinities came out 0.4 to 0.6 eV too large, while wide-gap BN's ionisation energy was 1.5 eV too small. Those tests were all without HSE06."}, "notes": ["Energies are for each Å² that the layer has in the crystal.", "The layer's values leave out spin–orbit coupling.", "The free layer keeps the order of spins that it has within the crystal, though the crystal as a whole is antiferromagnetic, and no other was tried.", "Without a Hubbard U, r²SCAN can turn an insulating oxide or halide with moments into a metal, so the real layer may have a much wider gap.", "The layer was relaxed with about 14 Å of vacuum between its images, keeping its symmetry, and wasn't tested for distortions or unstable vibrations. Its cell is converged to about 0.3% by its stress, with any steps made between relaxations in fixed cells.", "The space group and the ground state are the bulk crystal's, as are the sizes of the errors in the later notes, though their warnings about the method hold for the layer too.", "The remaining notes are on the crystal's structure and ground state.", "Without a U, r²SCAN+rVV10 can turn an insulating oxide or halide with moments into a metal.", "r²SCAN+rVV10 can give a metal moments that are too large, or that the real one lacks, and can choose the wrong order."], "caution": "Some of these results are doubtful; see the notes after them.", "structure": {"free_layer": {"layer_group_in_its_standard_setting": "p-3", "cell": {"a": 10.687, "b": 10.687, "gamma": 120.0}, "columns": ["element", "x", "y", "height_Å", "moment_within_its_sphere_μB"], "atoms": [["Ag", 0.4032, 0.1053, -0.125, -0.14], ["Ag", 0.7022, 0.5968, -0.125, -0.14], ["Ag", 0.8947, 0.2978, -0.125, -0.14], ["Ag", 0.1053, 0.7022, 0.125, -0.14], ["Ag", 0.2978, 0.4032, 0.125, -0.14], ["Ag", 0.5968, 0.8947, 0.125, -0.14], ["Tc", 0.0, 0.0, 0.0, 1.93], ["Cl", 0.0748, 0.2047, -1.375, 0.02], ["Cl", 0.1299, 0.9252, -1.375, 0.02], ["Cl", 0.7953, 0.8701, -1.375, 0.02], ["Cl", 0.483, 0.3542, -0.917, -0.11], ["Cl", 0.6458, 0.1288, -0.917, -0.11], ["Cl", 0.8712, 0.517, -0.917, -0.11], ["Cl", 0.1288, 0.483, 0.917, -0.11], ["Cl", 0.3542, 0.8712, 0.917, -0.11], ["Cl", 0.517, 0.6458, 0.917, -0.11], ["Cl", 0.2047, 0.1299, 1.375, 0.02], ["Cl", 0.8701, 0.0748, 1.375, 0.02], ["Cl", 0.9252, 0.7953, 1.375, 0.02]], "relaxed_in": "r²SCAN+rVV10"}, "bulk_crystal": {"cell": {"a": 11.301, "c": 11.745}, "sites": [["Ag", "18f", 0.0237, 0.2609, 0.6327], ["Tc", "3a", 0, 0, 0], ["Cl", "18f", 0.0112, 0.1993, 0.3808], ["Cl", "18f", 0.023, 0.1798, 0.884]], "relaxed_in": "r²SCAN+rVV10", "starting_structure": "a calculated one from the Alexandria database"}}, "values": {"exfoliation_energy_meV_per_Å2": null, "exfoliation_energy_without_relaxing_the_layer_meV_per_Å2": 23.7, "layer_band_gap_eV": null, "layer_spacing_in_the_crystal_Å": 3.91, "shortest_contact_between_layers_Å": 3.03}, "ground_state": {"method": "r²SCAN+rVV10", "program": "dft", "energy_above_hull_meV_per_atom": 14, "magnetic_order": "antiferromagnetic"}, "notes_on_the_results": {"notes": ["As the free layer relaxes it breaks or forms bonds (Ag–Cl goes from 3.44 to 2.72 Å), so it's no longer the crystal's layer. So the relaxed layer's figures are unreliable, and none is given as a value. Its structure is given as its runs left it.", "The layer's gap comes out indirect, with its valence top at M and its conduction bottom at Γ, but by under 0.1 eV, too little for the method to settle.", "In HSE06, by the DFT code, at the same positions and without spin–orbit coupling, the layer's gap is 0.39 eV. The crystal's gap in HSE06 is 0.20 eV.", "The shortest contact between the crystal's layers is Ag–Cl, which may be partly a chemical bond, unlike those in the van der Waals crystals of our tests."]}, "run_times": {"this_property": ["r²SCAN+rVV10 single point, 4 runs (spin-polarised): from 13 s (19 atoms, 25 k-points, cell with vacuum) to 4.4 min (38 atoms, 225 k-points) on 16 vCPUs, summing to 8.8 min.", "r²SCAN+rVV10 relaxation in a fixed cell, 5 runs (19 atoms, 25 k-points, spin-polarised, cell with vacuum): from 17 s (5 steps) to 75 s (8 steps) on 16 vCPUs, summing to 4.1 min.", "r²SCAN+rVV10 single point with band energies, 2 runs (19 atoms, 9 k-points, spin-polarised, cell with vacuum): 2.1 min (bands at 39 k-points) and 2.3 min (bands at 56 k-points) on 16 vCPUs (Intel Xeon).", "HSE06 single point with band energies, 4 runs (spin-polarised): from 75 s (19 atoms, 4 k-points, bands at 3 k-points, cell with vacuum) to 2.6 min (19 atoms, 4 k-points, bands at 4 k-points, cell with vacuum) on 32 vCPUs (Intel Xeon), summing to 7.2 min.", "PBEsol+U single point, 12 runs (4 k-points, spin-polarised): from 18 s (38 atoms) to 46 s (19 atoms, cell with vacuum) on 4 vCPUs (Intel Xeon), summing to 5.9 min.", "PBEsol+U search for the lowest filling of the orbitals, 2 runs (4 k-points, spin-polarised, light settings): 40 s (38 atoms) and 46 s (19 atoms, cell with vacuum) on 4 vCPUs (Intel Xeon).", "HSE06 single point, 2 runs (38 atoms, 2×2×2 k-mesh, spin-polarised): 26 to 36 s each on 32 vCPUs (Intel Xeon).", "Together these used 9.5 vCPU-hours."]}}